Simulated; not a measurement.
{"formula": "RbAl(SeO4)2", "space_group": "P-3m1", "property": "relaxed structure and formation energy", "method": {"name": "r²SCAN", "program": "dft", "known_error": "On oxides and halides in our tests, it missed measured formation enthalpies by 0.07 eV per atom and volumes by 1% on average. Its competing phases and elements may have used one too. Put on one zero, their energies agreed within 0.13 meV per atom in nine of ten, but about one magnetic run in fifty ended in another state."}, "notes": ["A learned potential took the relaxation's first steps, and DFT finished it. No distortion of lower symmetry was looked for, except any that an order of spins or orbitals brings, so the crystal may be unstable against one.", "The hull is built from a list of measured and predicted phases of these elements, in the same method. Most of those were relaxed by a learned potential and then loosely by DFT, which in a few left the potential's cell as it was.", "A label such as O1 counts that element's sites, in the structure's order.", "The formation energy is relative to bcc Rb, fcc Al, trigonal Se and O₂ molecules.", "The gap in r²SCAN is typically 20 to 30% too narrow, by our tests."], "structure": {"cell": {"a": 5.254, "c": 7.998}, "sites": [["Rb", "1a", 0, 0, 0], ["Al", "1b", 0, 0, 0.5], ["Se", "2d", "1/3", "2/3", 0.2901], ["O", "2d", "1/3", "2/3", 0.0888], ["O", "6i", 0.1629, 0.8371, 0.3555]], "relaxed_in": "r²SCAN", "before_relaxation": {"source": "a calculated one from the Materials Cloud three-dimensional crystals database, as copied in the data set Massive Atomic Diversity", "space_group": "P-3m1", "cell": {"a": 5.271, "c": 8.05}, "sites": [["Rb", "1a", 0, 0, 0], ["Al", "1b", 0, 0, 0.5], ["Se", "2d", "1/3", "2/3", 0.2903], ["O", "2d", "1/3", "2/3", 0.0888], ["O", "6i", 0.1617, 0.8383, 0.3547]]}}, "values": {"formation_energy_eV_per_atom": -1.443, "energy_above_hull_meV_per_atom": 62, "cohesive_energy_eV_per_atom": 4.12, "band_gap_eV": 3.94, "gap_is_direct": true, "least_direct_gap_eV": 3.94, "density_g_per_cm3": 3.46, "volume_Å3_per_atom": 15.94, "magnetic_order": "none", "dimensions_of_bonding": 3, "is_polar": false, "nearest_neighbours_Å": {"Se–O": 1.61, "Al–O": 1.88, "Rb–O": 3.12}, "neighbours": {"Rb": "12 O (6 at 3.12 and 6 at 3.21 Å)", "Al": "6 O at 1.88 Å [AlO₆ octahedron, angles 86 to 94°]", "Se": "4 O (1 at 1.61 and 3 at 1.64 Å) [SeO₄ tetrahedron]", "O1": "1 Se at 1.61 Å and 3 Rb at 3.12 Å", "O2": "1 Se at 1.64 Å, 1 Al at 1.88 Å (Se–O–Al 161°) and 1 Rb at 3.21 Å"}, "shortest_distances_of_other_pairs_Å": {"Rb–Al": 4.0}, "lowest_mixture_of_other_formulas": [{"formula": "Al2(SeO4)3", "space_group": "R-3", "share_of_atoms": 0.708, "formation_energy_eV_per_atom": -1.421, "structure_is_from": "the Materials Project"}, {"formula": "Rb2SeO4", "space_group": "Pnma", "share_of_atoms": 0.292, "formation_energy_eV_per_atom": -1.547, "structure_is_from": "the Materials Project"}], "energy_above_that_mixture_meV_per_atom": 15}, "notes_on_the_results": {"notes": ["Through its 6 O, Al shares corners with 6 Se. Through its 4 O, Se shares corners with 3 Al. That count leaves out Rb.", "The crystal lies 62 meV per atom above another structure of this formula, one from Alexandria in space group P-3. That structure has a formation energy of −1.505 eV per atom and 14.9 Å³ per atom, and is listed with 12 atoms in its primitive cell. On its own mesh of k-points, that structure's gap is 4.6 eV in r²SCAN.", "No moments survive from a start with parallel spins.", "The band gap is direct, at Γ. The valence bands are as high at A, to within 0.01 eV."]}, "run_times": {"relaxation_and_ground_state": ["r²SCAN single point, 2 runs (12 atoms): 11 s (240 k-points) and 16 s (75 k-points, spin-polarised) on 4 vCPUs (AMD EPYC).", "r²SCAN relaxation (12 atoms, 75 k-points, 6 steps): 10 s on 4 vCPUs (AMD EPYC).", "r²SCAN single point with band energies, 2 runs (12 atoms, 75 k-points): 8 s (bands at 17 k-points) and 14 s (bands at 60 k-points) on 4 vCPUs (AMD EPYC).", "Together these used 3.9 vCPU-minutes."]}}